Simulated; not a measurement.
{"formula": "TeSe2", "space_group": "C2", "property": "Raman spectrum", "method": {"name": "harmonic modes at Γ, from force constants by displacements in r²SCAN+rVV10, and Born charges and Raman tensors by perturbation theory in r²SCAN, with Placzek's formula for a powder's areas at 532 nm and 300 K, off resonance", "program": "The DFT code, with our own scripts for the modes, their symmetries and their areas", "known_error": "In our tests on 40 insulators, half of 110 measured Raman lines were met within 1.4%, and nine in ten within 7%; the line of largest area was the one that is measured strongest in 8 of 10 crystals (whose spectra we took from memory), and no efficiency was set against a measured one."}, "notes": ["Strongest means of largest area. Widths aren't calculated, and a narrow line may stand taller.", "Only a few kinds of bond are examined in naming a mode's motion, so it may also stretch others.", "Polar modes are given at their transverse frequencies, with only the Raman area that is scattered within about 15 cm⁻¹ of those. Their longitudinal and oblique waves scatter at other frequencies, and are left out of the lines, the total and the shares.", "The values leave out spin–orbit coupling.", "The remaining notes are on the crystal's structure and ground state.", "Without spin–orbit coupling, a narrow gap in r²SCAN+rVV10 of a compound of Sb, Te, Hg or Tl can be too wide as well as too narrow."], "caution": "Some of these results are doubtful; see the notes after them.", "values": {"lines_allowed_by_symmetry": 6, "strongest_line_cm-1": 195, "strongest_line_percent_of_area": 66, "strongest_line_efficiency_1e-9_per_cm_per_sr": 360000, "total_efficiency_1e-9_per_cm_per_sr": 550000, "lines": [{"frequency_cm-1": 104, "symmetry": "B", "area_percent_of_strongest": 4, "kinetic_energy_and_motion": "Se 55%, Te 45%"}, {"frequency_cm-1": 112, "symmetry": "A", "area_percent_of_strongest": 10, "kinetic_energy_and_motion": "Se 58%, Te 42%"}, {"frequency_cm-1": 131, "symmetry": "B", "area_percent_of_strongest": 2, "kinetic_energy_and_motion": "Se 80%, Te 20%"}, {"frequency_cm-1": 184, "symmetry": "A", "area_percent_of_strongest": 27, "kinetic_energy_and_motion": "Se 86%"}, {"frequency_cm-1": 186, "symmetry": "B", "area_percent_of_strongest": 9, "kinetic_energy_and_motion": "Se 54%, Te 46%"}, {"frequency_cm-1": 195, "symmetry": "A", "area_percent_of_strongest": 100, "kinetic_energy_and_motion": "Se 100%; stretches Se–Se"}], "optical_modes_by_where_symmetry_allows_them": {"Raman and infrared": "3A + 3B"}, "mean_electronic_permittivity": 15.87}, "structure": {"cell": {"a": 7.6, "b": 4.257, "c": 5.345, "beta": 91.11}, "sites": [["Te", "2a", 0, 0, 0], ["Se", "4c", 0.1157, 0.6172, 0.6599]], "relaxed_in": "r²SCAN+rVV10", "starting_structure": "a calculated one from the Materials Project"}, "ground_state": {"method": "r²SCAN+rVV10", "program": "dft", "energy_above_hull_meV_per_atom": 0, "magnetic_order": "none"}, "notes_on_the_results": {"notes": ["In the vibration at 195 cm⁻¹, with the largest move of an atom taken as 0.1 Å, the first-order changes of length include +0.20 Å for Se–Se (2.43 Å long) and −0.03 Å for Te–Se (2.61 Å long).", "With a least direct gap of only 0.84 eV in r²SCAN+rVV10, the Raman strengths are rough, and in our test a gap of 1.2 eV gave ZnO the wrong strongest line. They grow fast as a gap narrows, so any error in the gap shows in them, and a laser of 2.33 eV that is near the real gap, or above it, gives other strengths, by resonance.", "A separate calculation of its harmonic spectrum, by frozen waves, found no imaginary mode at its own wavevectors."]}, "run_times": {"this_property": ["r²SCAN+rVV10 finite-difference Γ-point phonons with their ground state (3 atoms, 240 k-points): 23 s on 16 vCPUs (AMD EPYC).", "r²SCAN DFPT permittivity and Born charges with their ground state (3 atoms, 240 k-points, further k-points of its own for the field's response): 3.6 min on 4 vCPUs (AMD EPYC 7R43).", "r²SCAN DFPT Raman tensors and χ⁽²⁾ with their ground state (3 atoms, 180 k-points, 800-point k-mesh for the density and further k-points of its own for the field's response): 10 min on 16 vCPUs (AMD EPYC).", "Together these used 3.1 vCPU-hours."]}}